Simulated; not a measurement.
{"property": "migration barrier of a dopant or an impurity", "host": "ZnTe", "host_structure": "zinc-blende", "guest": "Sb", "defect": "interstitial Sb", "charge": -1, "unpaired_electrons": 0, "choice_of_charge": "A rough first look in r²SCAN tried the charges +3, +1, 0 and −1. This one was taken as the lowest of those over part of the gap. It needn't be the stable one at a given Fermi level.", "definition": "The highest point of the lowest path that was found on which the guest can travel without end in at least one direction, counted from the defect's lowest form (a form is a relaxed local minimum), at a fixed charge and spin. As for diffusion in equilibrium, the path needn't pass through that form, though a guest that starts there has to get out of it first. The guest may take a host atom's site while that atom stays beside it (within 3.3 Å for the lowest form, unless the path has a lower one, and about 4.7 Å on the way, or 0.3 Å more in the larger cell). It leaves out the energy to form the defect, and any trapping at others.", "method": "Plane-wave PAW DFT in our DFT code, on the host's r²SCAN lattice, with the supercell fixed and all atoms free. Forms were relaxed from many starts and joined by climbing-image elastic bands, in r²SCAN at 420 eV, in 64 sites with 2×2×2 k-points. The search then went on from its low forms and hops in 128 sites with one mean-value k-point. In all it took 110 relaxations and 107 bands in r²SCAN. r²SCAN's barrier is from single points on the deciding structures, at 520 eV with 2×2×2 k-points. HSE06's adds to each of those the change from r²SCAN to HSE06 in the 64-site cell, where both relaxed the forms and the bands. HSE06 had no search of its own. The barrier has no spin polarisation. Single points at 420 eV, with the searches' k-points, then tested the lowest form and the highest saddle against r²SCAN's triplet and, if that lay under 2.5 eV above, against a start with opposite spins. Warnings about magnetism can come from those. A charged cell has a uniform background, and no correction, which would nearly cancel in a barrier. There is no zero-point, thermal, spin–orbit or added dispersion term.", "known_errors": "Against measured barriers of interstitials, r²SCAN missed 13 in covalent semiconductors, mostly silicon, by 0.11 eV on average (at worst 0.75 too low); 5 of H, Li and He in TiO₂, SnO₂ and In₂O₃ by 0.42 eV on average (at worst 1.15 too low); and 10 loosely measured ones, most in nitrides, by 0.43 eV on average (at worst 1.15 too low). HSE06 did about as well. None was of a halogen or in HfO₂, ZrO₂ or Al₂O₃, and a measured barrier can include trapping or be along a harder direction. The search can miss a lower form or path. A second one, with other random starts and twice the effort, moved 3 of 97 barriers by over 0.1 eV. VASP, on the same structures, came within 0.02 eV of 18 r²SCAN barriers of closed-shell defects in hosts with a gap, on average, and 0.11 at worst.", "doubts": ["Some of these results are doubtful; see the notes after them."], "migration_barrier_eV": {"r2SCAN": 0.55, "HSE06": 0.52}, "r2SCAN_barrier_is_for_travel": "in all three dimensions", "directions": {"about": "These are r²SCAN's as relaxed, and those by extent count from form A. Directions and planes are in the conventional cell, and stand for their equivalents, which together may span more dimensions than one path does. All but the lowest had a lighter search, and so are upper bounds.", "r2SCAN_barriers_by_extent_of_travel_eV": {"in all three dimensions": 0.37}}, "path": {"about": "Structures and energies here are r²SCAN's as relaxed, before the final single points, and energies count from form A. A letter stands for all of a form's copies by symmetry, and a hop may be taken either way. Up to five of the lowest forms are listed, with those on the path. Other atoms than those named may lie well off their sites. A hop's end can differ from its form's energy, since with few k-points the copies do, and since nearly alike structures count as one form.", "forms": {"A": {"r2SCAN_energy_eV": 0.0, "is": "Sb on a site of Te, with a displaced Te atom 3.2 Å from it. Nearest to the guest are 4 Zn at 2.53 to 2.60 Å."}, "B": {"r2SCAN_energy_eV": -0.03, "is": "Sb between the sites, with a displaced Te atom 2.7 Å from it. Nearest to the guest are 3 Zn at 2.51 to 2.62 Å and 1 Te at 2.73 Å."}, "C": {"r2SCAN_energy_eV": 0.05, "is": "Sb between the sites. Nearest to the guest are 2 Zn at 2.49 to 2.65 Å and 2 Te at 2.89 to 2.90 Å."}, "D": {"r2SCAN_energy_eV": 0.05, "is": "Sb on a site of Te, with a displaced Te atom 3.7 Å from it. Nearest to the guest are 4 Zn at 2.54 to 2.57 Å."}, "E": {"r2SCAN_energy_eV": 0.07, "is": "Sb between the sites, with a displaced Te atom 2.7 Å from it. Nearest to the guest are 3 Zn at 2.52 to 2.63 Å and 1 Te at 2.70 Å."}}, "hops": [{"hop": 1, "between": ["E", "A"], "largest_moves": "Te by 1.3 Å, Zn by 1.1 Å, Te by 1.0 Å and Sb by 0.9 Å", "r2SCAN_energies_along_it_eV": [0.07, 0.15, 0.17, 0.16, 0.11, 0.02, 0.0]}, {"hop": 2, "between": ["A", "D"], "largest_moves": "Te by 1.6 Å and Te by 1.3 Å", "r2SCAN_energies_along_it_eV": [0.0, 0.07, 0.25, 0.12, 0.0, -0.03, -0.11, -0.1, -0.12]}, {"hop": 3, "between": ["E", "E"], "largest_moves": "Te by 2.2 Å", "r2SCAN_energies_along_it_eV": [0.28, 0.31, 0.36, 0.24, 0.17, 0.18, 0.19]}, {"hop": 4, "between": ["B", "B"], "largest_moves": "Sb by 2.3 Å, Te by 1.7 Å and Te by 1.7 Å", "r2SCAN_energies_along_it_eV": [-0.03, 0.06, 0.24, 0.37, 0.29, 0.15, 0.02, -0.03], "is_the_highest": true}], "a_sequence_of_hops_that_repeats": [1, 2, 2, 1, 3, 4], "at_the_highest_saddle": "Nearest to the guest are 1 Zn at 2.46 Å, 2 Zn at 2.77 Å and 2 Te at 2.95 Å."}, "r2SCAN_as_relaxed_by_sites_in_the_supercell_eV": {"64": 0.57, "128": 0.4, "64, for the larger cell's form and saddle": 0.46}, "structures": {"about": "The cells are the host's r²SCAN ones. The atoms are those within 4.5 Å of the guest, in Å from it, as r²SCAN relaxed them. The saddle needn't lie beside the lowest form.", "space_group": "F-43m (216)", "conventional_cell_ang": [[6.114, 0.0, 0.0], [0.0, 6.114, 0.0], [0.0, 0.0, 6.114]], "supercell_ang": [[0.0, 12.227, 12.227], [12.227, 0.0, 12.227], [12.227, 12.227, 0.0]], "lowest_form": ["Sb 0.00 0.00 0.00", "Zn -1.43 -1.54 1.41", "Zn -1.29 1.47 -1.66", "Zn 1.58 1.53 1.35", "Zn 1.35 -1.81 -1.30", "Te 2.44 0.37 -2.09", "Te -2.92 0.05 2.87", "Te 0.13 -3.07 2.91", "Te -2.89 3.09 -0.22", "Te -2.93 -3.05 -0.17", "Te 0.11 3.11 2.92", "Te 3.19 0.04 2.88", "Te -2.92 0.03 -3.23", "Te 0.12 -3.08 -3.23", "Te 0.16 3.06 -3.29"], "highest_saddle": ["Sb 0.00 0.00 0.00", "Zn 2.46 0.00 0.00", "Zn -1.00 -0.21 2.58", "Zn -1.00 0.21 -2.58", "Te -0.02 2.20 1.97", "Te -0.02 -2.20 -1.97", "Zn -1.40 3.22 0.00", "Zn -1.40 -3.22 0.00", "Te -2.94 -1.65 1.49", "Te -2.94 1.65 -1.50", "Te 3.58 -1.62 1.63", "Te 3.58 1.61 -1.63", "Zn -4.37 0.00 0.00"]}, "notes_on_the_results": {"doubts": ["The final single points moved r²SCAN's barrier by +0.14 eV, so it depends on the k-points, or on which electronic state a run finds."]}, "warnings_in_any_run_including_those_set_aside": {"cutoff_below_recommended": "The cutoff of 420 eV is below the recommended 500 eV.", "barrier_in_doubt": "The path is highest at an end point, so it has no barrier, to the accuracy of force_tolerance.", "neb_end_point": "The last end point is at least 0.069 eV higher than another geometry on the same side of the energy maximum, so the barrier from this end point is underestimated.", "lost_moment": "An atom or the cell lost its initial magnetic moment."}, "run_times": ["a first look at one charge, with several r²SCAN relaxations side by side, in our DFT code (65 atoms): 1,508 s on 16 vCPUs (AMD EPYC).", "a stretch of the search, which is many r²SCAN relaxations and elastic bands, in our DFT code, 10 runs (65 to 129 atoms): 5,469 to 6,770 s each on 16 vCPUs (AMD EPYC).", "r²SCAN single point, in our DFT code, 2 runs (65 atoms): 75 to 89 s each on 16 vCPUs (AMD EPYC).", "r²SCAN single point, at the higher cutoff and on the finer mesh, in our DFT code, 7 runs (129 atoms): 185 to 269 s each on 16 vCPUs (AMD EPYC).", "relaxations in r²SCAN and then in HSE06, in our DFT code, 3 runs (65 atoms): 293 to 476 s each on 16 vCPUs (AMD EPYC).", "elastic bands in r²SCAN and then in HSE06, with their ends' relaxations, in our DFT code, 4 runs (65 atoms): 904 to 1,292 s each on 32 vCPUs (AMD EPYC, Intel Xeon).", "HSE06 single point, in our DFT code (65 atoms): 366 s on 16 vCPUs (AMD EPYC).", "r²SCAN single points that test a closed shell against spin-polarised states, in our DFT code (129 atoms): 432 s on 16 vCPUs (AMD EPYC).", "r²SCAN and HSE06 single points that test a closed shell against spin-polarised states, in our DFT code, 2 runs (65 atoms): 1,781 to 2,084 s each on 16 vCPUs (AMD EPYC)."]}